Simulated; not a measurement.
{"formula": "SrMg14MnO16", "space_group": "Pmmm", "property": "altermagnetism and spin splitting", "method": {"name": "r²SCAN+U (U = 1.7 eV on Mn)", "program": "dft", "known_error": "Its classing of a given order agreed with a second analysis for all 137 antiferromagnets in our tests, so it is as sure as the calculated order and structure."}, "notes": ["These values belong to the calculated collinear order, which may well not be the real one, and another order would have others.", "The remaining notes are on the crystal's structure and ground state.", "In our tests on oxides of divalent Mn or Ni, the gap in r²SCAN with a U was mostly too narrow, by up to 1.8 eV.", "r²SCAN+U can choose the wrong magnetic order, or give one to a crystal that really has none."], "structure": {"cell": {"a": 4.357, "b": 8.599, "c": 8.591}, "sites": [["Sr", "1a", 0, 0, 0], ["Mg", "1c", 0, 0, 0.5], ["Mg", "1g", 0, 0.5, 0.5], ["Mg", "2o", 0.5, 0.2583, 0], ["Mg", "2p", 0.5, 0.2513, 0.5], ["Mg", "2s", 0.5, 0, 0.2598], ["Mg", "2t", 0.5, 0.5, 0.2534], ["Mg", "4u", 0, 0.255, 0.2573], ["Mn", "1e", 0, 0.5, 0], ["O", "1b", 0.5, 0, 0], ["O", "1d", 0.5, 0, 0.5], ["O", "1f", 0.5, 0.5, 0], ["O", "1h", 0.5, 0.5, 0.5], ["O", "2m", 0, 0.2662, 0], ["O", "2n", 0, 0.2531, 0.5], ["O", "2q", 0, 0, 0.2722], ["O", "2r", 0, 0.5, 0.2625], ["O", "4v", 0.5, 0.2505, 0.2501]], "relaxed_in": "r²SCAN+U (U = 1.7 eV on Mn)", "starting_structure": "a calculated one from the Materials Project"}, "values": {"is_altermagnet": false, "largest_spin_moment_within_a_sphere_μB": 4.02}, "ground_state": {"method": "r²SCAN+U", "program": "dft", "energy_above_hull_meV_per_atom": 111, "magnetic_order": "antiferromagnetic"}, "notes_on_the_results": {"notes": ["In the calculated order, spins are opposed in all of the Mn–Mn pairs at 4.36 Å. The real crystal's pattern can be another.", "It isn't an altermagnet, since a translation takes one spin's atoms to the other's, which makes the two spins' bands the same at every k-point. None of the orders that were searched is one."]}}